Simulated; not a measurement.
{"formula": "TiCr", "space_group": "P6_3/mmc", "property": "Bader charges", "method": {"name": "r²SCAN, with Bader's analysis of the density", "program": "our DFT code", "known_error": "In our tests on over 100 crystals, our DFT code's and VASP's mean charges of an element differed by 0.01 e in the median, and by about 0.3 e at most, in perchlorates, where our DFT code's match a calculation with all the electrons."}, "notes": ["Sites are numbered by element in the order of the structure's list, and are given only where an element's atoms differ by 0.05 e or more.", "A Bader charge is not an oxidation state: in a salt it's usually smaller, and in an alloy it also counts how the atoms share the space.", "Our own script averages the atoms' charges, and gives any maximum of the density on a bond between two like atoms of a non-metal or metalloid to those atoms.", "Electrons between the atoms, as in an electride, count as an atom's unless the density has a maximum there.", "The remaining notes are on the crystal's structure and ground state.", "r²SCAN puts the magnetic metals Cr, Fe and Co too low in energy beside many of their compounds, so one that has been made can seem unstable, most of all where that element is among its competing phases.", "r²SCAN can give a metal moments that are too large, or that the real one lacks, and can choose the wrong order."], "caution": "The crystal's structure or ground state is in some doubt; see the notes after the results.", "structure": {"cell": {"a": 5.07, "c": 8.153}, "sites": [["Ti", "2a", 0, 0, 0], ["Ti", "4f", "1/3", "2/3", 0.0624], ["Cr", "6h", 0.8249, 0.6498, 0.25]], "relaxed_in": "r²SCAN", "starting_structure": "a calculated one from the Open Quantum Materials Database"}, "values": {"mean_charges_e": {"Ti": 0.93, "Cr": -0.93}, "charges_of_unlike_sites_e": {"Ti1": 0.58, "Ti2": 1.1}, "mean_basin_volumes_Å3": {"Ti": 12.4, "Cr": 17.8}}, "ground_state": {"method": "r²SCAN", "program": "our DFT code", "energy_above_hull_meV_per_atom": 159, "magnetic_order": "antiferromagnetic"}, "notes_on_the_results": {"notes": ["The remaining notes are on the crystal's structure and ground state.", "A non-collinear magnetic order, of which none was calculated, is likely to be lower.", "In its magnetic order, a distortion strains the crystal by up to 0.7% and shifts atoms by up to 0.07 Å, which is averaged out in the structure that is given."]}, "run_times": {"this_property": ["Our DFT code, r²SCAN single point with Bader charges (12 atoms, 500 k-points, spin-polarised): 2.1 min on 16 vCPUs (Intel Xeon)."]}}